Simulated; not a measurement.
{"formula": "C18H30O24Zn3", "space_group": "C2", "property": "electric field gradients and quadrupole couplings", "method": {"name": "r²SCAN+rVV10", "program": "dft", "known_error": "In our tests on 74 crystals, 83 quadrupole couplings of various elements lay typically 10% from the measured ones, and within 25% four times in five, though small ones can be far off."}, "notes": ["The gradients are for atoms at rest. Vzz is the tensor's principal value of largest size. A coupling is the size of eQVzz/h, for the isotope's tabulated quadrupole moment Q (Stone, IAEA, INDC(NDS)-0833, 2021). A site's number counts its element's sites in the structure's order.", "Our tests had no ²H. Where water or a CH₃, NH₃ or NH₄ group turns, a measured coupling is an average, and can be far smaller.", "The remaining notes are on the crystal's structure and ground state.", "The gap in r²SCAN+rVV10 is typically 20 to 30% too narrow, by our tests."], "caution": "Some of these results are doubtful; see the notes after them.", "structure": {"cell": {"a": 17.164, "b": 12.983, "c": 6.333, "beta": 111.43}, "sites": [["Zn", "2a", 0, 0.0062, 0], ["Zn", "4c", 0.2415, 0.2102, 0.7621], ["H", "2a", 0, 0.6061, 0], ["H", "2b", 0, 0.3364, 0.5], ["H", "4c", 0.0625, 0.9334, 0.6847], ["H", "4c", 0.0746, 0.8742, 0.3392], ["H", "4c", 0.0965, 0.046, 0.7221], ["H", "4c", 0.1175, 0.8703, 0.1533], ["H", "4c", 0.1233, 0.1233, 0.4137], ["H", "4c", 0.1299, 0.3194, 0.202], ["H", "4c", 0.1315, 0.6215, 0.698], ["H", "4c", 0.1436, 0.8016, 0.8679], ["H", "4c", 0.177, 0.7697, 0.5302], ["H", "4c", 0.1971, 0.0463, 0.5609], ["H", "4c", 0.2134, 0.88, 1.0397], ["H", "4c", 0.245, 0.0798, 0.0938], ["H", "4c", 0.2232, 0.1877, 0.1752], ["H", "4c", 0.2474, 0.3461, 0.4223], ["C", "2a", 0, 0.1956, 0], ["C", "2a", 0, 0.309, 0], ["C", "2a", 0, 0.5227, 0], ["C", "2b", 0, 0.4197, 0.5], ["C", "2b", 0, 0.634, 0.5], ["C", "2b", 0, 0.7484, 0.5], ["C", "4c", 0.0735, 0.3623, 0.1138], ["C", "4c", 0.0743, 0.4727, 0.6093], ["C", "4c", 0.0741, 0.5799, 0.6098], ["C", "4c", 0.0744, 0.4694, 0.1114], ["C", "4c", 0.1527, 0.4126, 0.7247], ["C", "4c", 0.1556, 0.5246, 0.2278], ["O", "4c", 0.0656, 0.995, 0.7749], ["O", "4c", 0.0603, 0.1462, 0.1413], ["O", "4c", 0.0695, 0.7965, 0.5692], ["O", "4c", 0.0857, 0.9137, 0.2225], ["O", "4c", 0.1497, 0.3175, 0.6816], ["O", "4c", 0.1565, 0.6202, 0.1902], ["O", "4c", 0.1579, 0.1019, 0.5684], ["O", "4c", 0.1751, 0.8183, 0.0262], ["O", "4c", 0.2164, 0.459, 0.8595], ["O", "4c", 0.2178, 0.4736, 0.3552], ["O", "4c", 0.2206, 0.1482, 0.0425], ["O", "4c", 0.2353, 0.7732, 0.5444]], "relaxed_in": "r²SCAN+rVV10", "starting_structure": "a measured one from the Crystallography Open Database"}, "values": {"sites": {"Zn1": {"Vzz_1e21_V_per_m2": 3.19, "asymmetry": 0.12, "Vzz_axis": "towards a neighbouring O", "isotope": "67Zn", "quadrupole_coupling_size_MHz": 9.42, "highest_NQR_line_MHz": 2.82}, "Zn2": {"Vzz_1e21_V_per_m2": 3.92, "asymmetry": 0.57, "Vzz_axis": "towards a neighbouring O", "isotope": "67Zn", "quadrupole_coupling_size_MHz": 11.6, "highest_NQR_line_MHz": 3.29}, "H1": {"Vzz_1e21_V_per_m2": 2.88, "asymmetry": 0.02, "isotope": "2H", "quadrupole_coupling_size_MHz": 0.199, "highest_NQR_line_MHz": 0.15}, "H2": {"Vzz_1e21_V_per_m2": 2.84, "asymmetry": 0.02, "isotope": "2H", "quadrupole_coupling_size_MHz": 0.196, "highest_NQR_line_MHz": 0.148}, "H3": {"Vzz_1e21_V_per_m2": 3.8, "asymmetry": 0.14, "isotope": "2H", "quadrupole_coupling_size_MHz": 0.262, "highest_NQR_line_MHz": 0.206}, "H4": {"Vzz_1e21_V_per_m2": 3.67, "asymmetry": 0.12, "isotope": "2H", "quadrupole_coupling_size_MHz": 0.254, "highest_NQR_line_MHz": 0.198}, "H5": {"Vzz_1e21_V_per_m2": 3.46, "asymmetry": 0.14, "isotope": "2H", "quadrupole_coupling_size_MHz": 0.239, "highest_NQR_line_MHz": 0.187}, "H6": {"Vzz_1e21_V_per_m2": 2.92, "asymmetry": 0.14, "isotope": "2H", "quadrupole_coupling_size_MHz": 0.202, "highest_NQR_line_MHz": 0.158}, "H7": {"Vzz_1e21_V_per_m2": 3.31, "asymmetry": 0.09, "isotope": "2H", "quadrupole_coupling_size_MHz": 0.229, "highest_NQR_line_MHz": 0.177}, "H8": {"Vzz_1e21_V_per_m2": 2.93, "asymmetry": 0.04, "isotope": "2H", "quadrupole_coupling_size_MHz": 0.203, "highest_NQR_line_MHz": 0.154}, "H9": {"Vzz_1e21_V_per_m2": 2.88, "asymmetry": 0.05, "isotope": "2H", "quadrupole_coupling_size_MHz": 0.199, "highest_NQR_line_MHz": 0.152}, "H10": {"Vzz_1e21_V_per_m2": 3.74, "asymmetry": 0.07, "isotope": "2H", "quadrupole_coupling_size_MHz": 0.258, "highest_NQR_line_MHz": 0.198}, "H11": {"Vzz_1e21_V_per_m2": 3.84, "asymmetry": 0.09, "isotope": "2H", "quadrupole_coupling_size_MHz": 0.266, "highest_NQR_line_MHz": 0.205}, "H12": {"Vzz_1e21_V_per_m2": 2.72, "asymmetry": 0.09, "isotope": "2H", "quadrupole_coupling_size_MHz": 0.188, "highest_NQR_line_MHz": 0.145}, "H13": {"Vzz_1e21_V_per_m2": 2.1, "asymmetry": 0.12, "isotope": "2H", "quadrupole_coupling_size_MHz": 0.145, "highest_NQR_line_MHz": 0.113}, "H14": {"Vzz_1e21_V_per_m2": 3.16, "asymmetry": 0.15, "isotope": "2H", "quadrupole_coupling_size_MHz": 0.218, "highest_NQR_line_MHz": 0.172}, "H15": {"Vzz_1e21_V_per_m2": 3.85, "asymmetry": 0.12, "isotope": "2H", "quadrupole_coupling_size_MHz": 0.266, "highest_NQR_line_MHz": 0.208}, "H16": {"Vzz_1e21_V_per_m2": 3.02, "asymmetry": 0.13, "isotope": "2H", "quadrupole_coupling_size_MHz": 0.208, "highest_NQR_line_MHz": 0.163}, "C1": {"Vzz_1e21_V_per_m2": 3.78, "asymmetry": 0.46}, "C2": {"Vzz_1e21_V_per_m2": 2.23, "asymmetry": 0.59}, "C3": {"Vzz_1e21_V_per_m2": 3.77, "asymmetry": 0.08}, "C4": {"Vzz_1e21_V_per_m2": 4.19, "asymmetry": 0.11}, "C5": {"Vzz_1e21_V_per_m2": 1.93, "asymmetry": 0.74}, "C6": {"Vzz_1e21_V_per_m2": 4.09, "asymmetry": 0.47}, "C7": {"Vzz_1e21_V_per_m2": 3.83, "asymmetry": 0.04}, "C8": {"Vzz_1e21_V_per_m2": 2.34, "asymmetry": 0.44}, "C9": {"Vzz_1e21_V_per_m2": 3.73, "asymmetry": 0.06}, "C10": {"Vzz_1e21_V_per_m2": 2.3, "asymmetry": 0.45}, "C11": {"Vzz_1e21_V_per_m2": 3.71, "asymmetry": 0.39}, "C12": {"Vzz_1e21_V_per_m2": 3.72, "asymmetry": 0.37}, "O1": {"Vzz_1e21_V_per_m2": -15.6, "asymmetry": 0.61, "isotope": "17O", "quadrupole_coupling_size_MHz": 9.67, "highest_NQR_line_MHz": 2.73}, "O2": {"Vzz_1e21_V_per_m2": -10.2, "asymmetry": 0.95, "isotope": "17O", "quadrupole_coupling_size_MHz": 6.34, "highest_NQR_line_MHz": 1.69}, "O3": {"Vzz_1e21_V_per_m2": -12.8, "asymmetry": 0.62, "isotope": "17O", "quadrupole_coupling_size_MHz": 7.9, "highest_NQR_line_MHz": 2.23}, "O4": {"Vzz_1e21_V_per_m2": -13.1, "asymmetry": 0.73, "isotope": "17O", "quadrupole_coupling_size_MHz": 8.11, "highest_NQR_line_MHz": 2.24}, "O5": {"Vzz_1e21_V_per_m2": -12.0, "asymmetry": 0.78, "isotope": "17O", "quadrupole_coupling_size_MHz": 7.4, "highest_NQR_line_MHz": 2.03}, "O6": {"Vzz_1e21_V_per_m2": -11.7, "asymmetry": 0.79, "isotope": "17O", "quadrupole_coupling_size_MHz": 7.24, "highest_NQR_line_MHz": 1.98}, "O7": {"Vzz_1e21_V_per_m2": -10.3, "asymmetry": 0.96, "isotope": "17O", "quadrupole_coupling_size_MHz": 6.37, "highest_NQR_line_MHz": 1.69}, "O8": {"Vzz_1e21_V_per_m2": 11.0, "asymmetry": 0.97, "isotope": "17O", "quadrupole_coupling_size_MHz": 6.79, "highest_NQR_line_MHz": 1.81}, "O9": {"Vzz_1e21_V_per_m2": -10.9, "asymmetry": 0.88, "isotope": "17O", "quadrupole_coupling_size_MHz": 6.77, "highest_NQR_line_MHz": 1.83}, "O10": {"Vzz_1e21_V_per_m2": -11.6, "asymmetry": 0.79, "isotope": "17O", "quadrupole_coupling_size_MHz": 7.18, "highest_NQR_line_MHz": 1.97}, "O11": {"Vzz_1e21_V_per_m2": -14.6, "asymmetry": 0.68, "isotope": "17O", "quadrupole_coupling_size_MHz": 9.05, "highest_NQR_line_MHz": 2.52}, "O12": {"Vzz_1e21_V_per_m2": -12.5, "asymmetry": 0.89, "isotope": "17O", "quadrupole_coupling_size_MHz": 7.75, "highest_NQR_line_MHz": 2.09}}}, "ground_state": {"method": "r²SCAN+rVV10", "program": "dft", "energy_above_hull_meV_per_atom": 89, "magnetic_order": "none"}, "notes_on_the_results": {"notes": ["Where the asymmetry is near 1, Vzz's sign and axis say little."]}, "run_times": {"this_property": ["r²SCAN+rVV10 single point with electric field gradients (75 atoms, 72 k-points): 40 s on 16 vCPUs (AMD EPYC)."]}}